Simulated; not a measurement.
{"series": "RuO3(OH)* + H* → RuO3* + H2O*, on the clean faces of conductors", "what_changes": "the face", "about": "These values are gathered from the members' own records, and the series may have further members that aren't given here. A pair of members is compared in the methods that have both. The methods disagree on it if two put it in opposite orders, each by more than any stated margin, and it's otherwise too close to tell if one is within that margin. Signs are counted likewise. A percentage is null where the mean size is within the margin. Agreement between methods doesn't show that they're right.", "quantities": [{"quantity": "the barrier, as the rise from the reactants to the highest of them, the top and the products, in eV"}, {"quantity": "the reaction's energy, in eV", "methods_and_checks": ["Plane-wave PAW DFT. rev-vdW-DF2 made the structures and vibrations, from starts that learned potentials proposed, and r²SCAN+rVV10, optB88-vdW and RPBE are single points on those structures. optB88-vdW is close kin to rev-vdW-DF2, so their agreement shows little, and RPBE has no dispersion, so it binds large fragments too weakly. A star marks what is adsorbed. Each fragment is alone in its cell on a clean face, where a film that grows is crowded and rough. Energies are electronic, with no zero-point energy unless they say so. Against 9 binding energies of H, O and small molecules on Ru, Rh and Ir, derived from measurements, the mean absolute error was 0.33 eV (29% of the mean size) in rev-vdW-DF2, 0.49 (43%) in r²SCAN+rVV10, 0.33 (29%) in optB88-vdW and 0.29 (25%) in RPBE. In rev-vdW-DF2, all of them were too strong. RPBE's error is mostly that of NH₃ and two alkanes, which it binds too weakly or not at all. In rev-vdW-DF2, 7 differences between them of over 0.2 eV (0.61 on average) were 25% off, and 100% had the right sign. So rev-vdW-DF2 missed our pass mark (0.2 eV and 25%, with differences under 50% off and 85% right in sign). Trends between faces are barely tested. No measured case had a halogen, a precursor or a large ligand, or was on Mo or a compound. In all 26 whole reactions that were checked against tabulated enthalpies (of metal halides, carbonyls and RuO₄), all four methods put the way from the gaseous precursor to the film too far uphill, by a mean 1.6 to 1.9 eV a molecule (47% to 57% of the mean size). Their spread doesn't show this error, and how it's shared among the steps is unknown."], "members": [{"member": "Ru(0001)", "rev-vdW-DF2": 0.14, "r²SCAN+rVV10": 0.25, "optB88-vdW": 0.11, "RPBE": -0.41}, {"member": "Ru(10-11)", "rev-vdW-DF2": 0.67, "r²SCAN+rVV10": 0.76, "optB88-vdW": 0.69, "RPBE": 0.56}, {"member": "Ru(10-15)", "rev-vdW-DF2": 0.16, "r²SCAN+rVV10": 0.24, "optB88-vdW": 0.2, "RPBE": -0.08}, {"member": "RuAl(100)", "rev-vdW-DF2": 0.98, "r²SCAN+rVV10": 1.08, "optB88-vdW": 1.12, "RPBE": 1.03}, {"member": "RuAl(110)", "rev-vdW-DF2": 0.74, "r²SCAN+rVV10": 0.85, "optB88-vdW": 0.82, "RPBE": 0.34}]}]}